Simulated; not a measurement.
{"series": "Knocking Al, kicked with one shared ligand, off bare α-Al₂O₃(0001), along the normal, after a modification (7 in the cell, or 5.1 per nm²)", "what_changes": "the modifier, and with it the site", "about": "These values are gathered from the members' own records, and the series may have further members that aren't given here. A pair of members is compared in the methods that have both. The methods disagree on it if two put it in opposite orders, each by more than any stated margin, and it's otherwise too close to tell if one is within that margin. Signs are counted likewise. A percentage is null where the mean size is within the margin. Agreement between methods doesn't show that they're right.", "quantities": [{"quantity": "the least kick that takes it off, in eV", "methods_and_checks": ["Molecular dynamics in r²SCAN in VASP, on few k-points, with each threshold found to within 3%. Where surfaces are compared, each has one site, chosen for its few bonds to the host, and beside a foreign atom if any is. It needn't be the easiest site. A group's atoms all get the same velocity, and the threshold for a recoil of just one of them could be quite different. A sample was searched again in other functionals. Three thresholds in r²SCAN were checked against electron-beam damage. A threshold's largest part is the energy to free an atom, which was checked by 24 elements' cohesive energies, without zero-point or spin–orbit terms. In r²SCAN those are a mean of 0.36 eV (6%) off, and the differences between elements 0.51 eV (25%), of which 94% have the right sign. The three thresholds meet the marks that were set beforehand, and those differences miss theirs, of 20%. Neither check has a surface of this sort, so it's unchecked."], "members": [{"member": "O replaced by 2 Br: AlBr from atom 107, with 6 bonds to Al and O", "note": "The search was stopped unfinished, for want of computing time. A kick of 50.87 eV took the Al off, as AlBr. One of 40.86 eV didn't. A weaker kick tears the group apart, so this doesn't show how strongly its leading atom is held. It probably has to squeeze past another atom. Its own record lists doubts."}, {"member": "O replaced by 2 Cl: AlCl from atom 127, with 5 bonds to Al, Cl and O", "note": "AlCl₃ leaves. Its own record lists doubts.", "r²SCAN": 9.71}, {"member": "O replaced by 2 F: AlF from atom 123, with 5 bonds to Al, F and O", "note": "AlF₂ leaves. After a weaker kick it comes back while moving fast sideways, and might then bounce off.", "r²SCAN": 15.5}]}, {"quantity": "the frozen removal energy, in eV", "methods_and_checks": ["In VASP, on few k-points. The energy to take the kicked atoms far away with every atom frozen, theirs and the slab's, as single points on the r²SCAN structure. The slab and the free atoms are each neutral, and each the lowest that a few starting spins led to. The other methods start from r²SCAN's electronic states, and only rVV10 has long-range dispersion. Nothing relaxes, so it's more than a desorption energy. It can't be measured."], "members": [{"member": "O replaced by 2 Br: AlBr from atom 107, with 6 bonds to Al and O", "note": "Its own record lists doubts.", "r²SCAN": 11.84, "r²SCAN+rVV10": 12.3, "PBEsol": 11.36, "RPBE": 9.38, "HSE06": 11.8}, {"member": "O replaced by 2 Cl: AlCl from atom 127, with 5 bonds to Al, Cl and O", "note": "Its own record lists doubts.", "r²SCAN": 10.61, "r²SCAN+rVV10": 10.92, "PBEsol": 10.11, "RPBE": 8.7, "HSE06": 10.63}, {"member": "O replaced by 2 F: AlF from atom 123, with 5 bonds to Al, F and O", "r²SCAN": 12.82, "r²SCAN+rVV10": 13.06, "PBEsol": 12.38, "RPBE": 10.75, "HSE06": 12.48}], "agreement": {"margin": 0.1, "all methods": {"on_each_member's_sign": {"agree": 3, "disagree": 0}, "on_each_pair's_order": {"agree": 3, "disagree": 0}}, "r²SCAN+rVV10 against r²SCAN": {"on_each_member's_sign": {"agree": 3, "disagree": 0}, "on_each_pair's_order": {"agree": 3, "disagree": 0}, "mean_difference": 0.337, "mean_absolute_difference_as_percent_of_the_mean_size": 2.9, "mean_absolute_difference_in_changes_between_members_as_percent_of_their_mean_size": 10.0}, "PBEsol against r²SCAN": {"on_each_member's_sign": {"agree": 3, "disagree": 0}, "on_each_pair's_order": {"agree": 3, "disagree": 0}, "mean_difference": -0.473, "mean_absolute_difference_as_percent_of_the_mean_size": 4.0, "mean_absolute_difference_in_changes_between_members_as_percent_of_their_mean_size": 2.7}, "RPBE against r²SCAN": {"on_each_member's_sign": {"agree": 3, "disagree": 0}, "on_each_pair's_order": {"agree": 3, "disagree": 0}, "mean_difference": -2.15, "mean_absolute_difference_as_percent_of_the_mean_size": 18.3, "mean_absolute_difference_in_changes_between_members_as_percent_of_their_mean_size": 24.9}, "HSE06 against r²SCAN": {"on_each_member's_sign": {"agree": 3, "disagree": 0}, "on_each_pair's_order": {"agree": 3, "disagree": 0}, "mean_difference": -0.12, "mean_absolute_difference_as_percent_of_the_mean_size": 1.1, "mean_absolute_difference_in_changes_between_members_as_percent_of_their_mean_size": 16.3}}}]}